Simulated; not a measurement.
{"formula": "CaMgPd2", "space_group": "P4/mmm", "property": "relaxed structure and formation energy", "method": {"name": "r²SCAN", "program": "dft", "known_error": "On alloys and other crystals with few anions or none in our tests, it missed measured formation enthalpies by 0.05 eV per atom and volumes by 1.5% on average. Its competing phases and elements may have used any of our builds. Put on one zero, their energies agreed within 0.13 meV per atom in nine of ten, but about one magnetic run in fifty ended in another state."}, "notes": ["A learned potential took the relaxation's first steps, and DFT finished it. No distortion of lower symmetry was looked for, except any that an order of spins or orbitals brings, so the crystal may be unstable against one.", "The hull is built from a list of measured and predicted phases of these elements, in the same method. Most of those were relaxed by a learned potential and then loosely by DFT, which in a few left the potential's cell as it was.", "In our tests the cohesive energies of 22 transition metals missed by 0.4 eV per atom on average, and a compound carries its elements' errors in proportion.", "The states at the Fermi level are averaged over about 0.1 eV.", "The formation energy is relative to fcc Ca, hcp Mg and fcc Pd (ferromagnetic in r²SCAN, unlike the real metal; the moments lower that metal by about 10 meV per Pd atom).", "Our list of phases has no other structure of this formula, so none was compared."], "structure": {"cell": {"a": 3.296, "c": 6.816}, "sites": [["Ca", "1a", 0, 0, 0], ["Mg", "1b", 0, 0, 0.5], ["Pd", "2h", 0.5, 0.5, 0.2839]], "relaxed_in": "r²SCAN", "before_relaxation": {"source": "a calculated one from the Alexandria database", "space_group": "P4/mmm", "cell": {"a": 3.33, "c": 6.847}, "sites": [["Ca", "1a", 0, 0, 0], ["Mg", "1b", 0, 0, 0.5], ["Pd", "2h", 0.5, 0.5, 0.2836]]}}, "values": {"formation_energy_eV_per_atom": -0.645, "energy_above_hull_meV_per_atom": 50, "cohesive_energy_eV_per_atom": 3.64, "band_gap_eV": 0.0, "states_at_fermi_level_per_eV_per_atom": 0.39, "unenhanced_sommerfeld_coefficient_mJ_per_K2_per_mol_of_atoms": 0.91, "density_g_per_cm3": 6.22, "volume_Å3_per_atom": 18.52, "magnetic_order": "none", "dimensions_of_bonding": 3, "is_polar": false, "nearest_neighbours_Å": {"Mg–Pd": 2.76, "Ca–Pd": 3.03}, "neighbours": {"Ca": "8 Pd at 3.03 Å, 4 Ca at 3.30 Å and 2 Mg at 3.41 Å", "Mg": "8 Pd at 2.76 Å, 4 Mg at 3.30 Å and 2 Ca at 3.41 Å", "Pd": "4 Mg at 2.76 Å, 5 Pd (1 at 2.95 and 4 at 3.30 Å) and 4 Ca at 3.03 Å"}, "lowest_mixture_of_other_formulas": [{"formula": "Ca2MgPd3", "space_group": "R-3m", "share_of_atoms": 0.75, "formation_energy_eV_per_atom": -0.687, "structure_is_from": "Alexandria"}, {"formula": "MgPd", "space_group": "Pm-3m", "share_of_atoms": 0.25, "formation_energy_eV_per_atom": -0.717, "structure_is_from": "the Materials Project"}], "energy_above_that_mixture_meV_per_atom": 50}, "notes_on_the_results": {"notes": ["No lower state came from starting with parallel spins."]}, "run_times": {"relaxation_and_ground_state": ["The learned potential PET-MAD, first guess at the structure, which DFT may not use (4 atoms): 10 s on 4 vCPUs (AMD EPYC).", "r²SCAN single point, 4 runs (4 atoms): from 6 s (432 k-points, light settings) to 9 s (432 k-points, spin-polarised, light settings) on 4 vCPUs (AMD EPYC), summing to 29 s.", "r²SCAN relaxation (4 atoms, 486 k-points, 6 steps): 13 s on 4 vCPUs (AMD EPYC).", "r²SCAN relaxation (4 atoms, 2,744 k-points, 7 steps): 13 s on 16 vCPUs (AMD EPYC).", "r²SCAN single point with band energies (4 atoms, 576 k-points, bands at 270 k-points): 10 s on 4 vCPUs (AMD EPYC).", "Together these used 7.6 vCPU-minutes."]}}